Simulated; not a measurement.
{"formula": "CrTaO5", "space_group": "Pnma", "property": "magnetic ground state among collinear orders", "method": {"name": "r²SCAN+U (U = 1 eV on Cr)", "program": "dft", "known_error": "On oxides and halides with a U in our tests, it told rightly whether a magnet has a net moment or is an antiferromagnet in 158 of 184, missed measured ordered moments by 0.3 μB on average, and gave an order to 10 of 11 that really have none. Its competing phases and elements may have used any of our builds. Put on one zero, their energies agreed within 0.13 meV per atom in nine of ten, but about one magnetic run in fifty ended in another state."}, "notes": ["The moments are spins alone, and a site's is that within a sphere whose radius is about 0.4 of its atom's shortest bond.", "A label such as O4 counts that element's sites, in the structure's order.", "The values with spin–orbit coupling rest on a further run, with no atom moved and the spins started along c. All the others leave it out.", "The polarisation is averaged over about 0.1 eV."], "caution": "Some of these results are doubtful; see the notes after them.", "values": {"magnetic_order": "ferromagnetic", "kind_of_order_is_decided_in_this_method": true, "net_moment_μB_per_formula_unit": 1.0, "magnetisation_T": 0.1, "site_moments_μB": {"Cr": 0.79, "O4": -0.04}, "spin_polarisation_at_fermi_level_percent": 100, "whole_band_gap_of_the_insulating_spin_eV": 2.49, "with_spin_orbit": {"sizes_of_spin_moments_μB": {"Cr": 0.79}, "net_spin_moment_μB_per_formula_unit": 1.0}, "without_it_on_the_same_k_points": {"sizes_of_spin_moments_μB": {"Cr": 0.79}, "net_spin_moment_μB_per_formula_unit": 1.0}, "list_of_orders": [{"order": "parallel spins", "energy_meV_per_magnetic_atom": 0}, {"order": "spins opposed in 1/4 of the Cr–Cr pairs at 4.61 Å, 1/4 at 4.98 Å and half at 6.60 Å", "energy_meV_per_magnetic_atom": 8.9}, {"order": "spins opposed in none of the Cr–Cr pairs at 4.61 Å, half at 4.98 Å and half at 6.60 Å", "energy_meV_per_magnetic_atom": 10.2}, {"order": "spins opposed in none of the Cr–Cr pairs at 4.61 Å, all at 4.98 Å and all at 6.60 Å", "energy_meV_per_magnetic_atom": 16.0}, {"order": "spins opposed in all of the Cr–Cr pairs at 4.61 Å, none at 4.98 Å and all at 6.60 Å", "energy_meV_per_magnetic_atom": 16.4}]}, "structure": {"cell": {"a": 11.785, "b": 5.594, "c": 6.901}, "sites": [["Cr", "4c", 0.1541, 0.25, 0.4651], ["Ta", "4c", 0.4418, 0.25, 0.6578], ["O", "4a", 0, 0, 0], ["O", "4c", 0.0753, 0.25, 0.6733], ["O", "4c", 0.2943, 0.25, 0.5292], ["O", "8d", 0.1256, -0.0009, 0.3458]], "relaxed_in": "r²SCAN+U (U = 1 eV on Cr)", "starting_structure": "a guess, made by putting other elements into another crystal's structure, and relaxing or resizing it with learned potentials"}, "ground_state": {"method": "r²SCAN+U", "program": "dft", "energy_above_hull_meV_per_atom": 74}, "notes_on_the_results": {"notes": ["By their coarse meshes of k-points, the list's energies can be several meV off.", "This is the lowest state found from 20 collinear starts. The list's distances and energies, per Cr, are from rougher runs with fewer k-points, on the structure relaxed from parallel spins. With the two compared states relaxed and with the full k-points, the best other state of short period (spins opposed in none of the pairs at 4.61 Å, half at 4.98 Å and half at 6.60 Å) lies 8.4 meV per Cr higher. An order that turns over less often, as with two layers up and two down, or unevenly, as with one spin in four, lies closer to parallel spins, at +6.3 meV per Cr with the full k-points, but isn't counted as the best other state. The list leaves out further states, from +16.8 up.", "The electrons with a U may settle in several states, and this is the lowest that a search found in this cell.", "The ground state's Fermi level lies about 0.8 eV above a gap of about 1.0 eV, with 4 electrons between them for every 28 atoms. It is a half-metal, with its gap in the minority spin.", "The crystal comes out as a metal with its U, which suits insulators: a U favours moments, and an order of charges or orbitals that would open a gap can be missed."]}}